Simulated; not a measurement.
{"formula": "Ba2Ti11O24", "space_group": "P1", "property": "surface energy and band edges", "of": {"face": "(1 0 0)", "terminations": ["Ba, with 3 O at 0.24 Å beneath it as cut", "Ba, with 3 O at 0.09 Å beneath it as cut"]}, "method": {"name": "r²SCAN on a slab", "program": "dft"}, "notes": ["The cut parts a slightly buckled plane of atoms, and a face that ends in the whole plane can have very different values.", "The cut breaks 15.5 Ba–O (2.74 to 3.34 Å) and 9.3 Ti–O (1.94 to 2.12 Å) bonds per nm², for the two new faces together.", "The slab's two sides differ, so its energy and stress are their means, and any pair of numbers is in the order of the terminations.", "The slab is bare and stoichiometric. A learned potential (PET-OMat) chose its cut.", "The remaining notes are on the crystal's structure and ground state.", "In a wide-gap oxide of Ti, V, Nb, Ta, Mo or W, the gap in r²SCAN is typically 0 to 15% below the measured edge of absorption, by our tests."], "caution": "Some of these results are doubtful; see the notes after them.", "values": {"mean_surface_energy_J_per_m2": null, "ionisation_energy_eV": null, "electron_affinity_eV": null}, "structure": {"cell": {"a": 7.144, "b": 7.418, "c": 8.898, "alpha": 77.91, "beta": 77.63, "gamma": 84.85}, "sites": [["Ba", "1a", -0.0036, -0.0166, 0.0109], ["Ba", "1a", 0.0157, 0.0104, 0.4391], ["Ti", "1a", 0.2054, 0.5427, 0.7561], ["Ti", "1a", 0.2117, 0.541, 0.4204], ["Ti", "1a", 0.2197, 0.5194, 0.0925], ["Ti", "1a", 0.5, 0.1664, 0.9462], ["Ti", "1a", 0.4989, 0.1859, 0.6048], ["Ti", "1a", 0.5209, 0.1694, 0.2651], ["Ti", "1a", 0.5349, 0.8195, 0.4817], ["Ti", "1a", 0.5348, 0.8181, 0.8375], ["Ti", "1a", 0.8258, 0.4906, 0.3245], ["Ti", "1a", 0.8278, 0.4848, 0.004], ["Ti", "1a", 0.8415, 0.4577, 0.6691], ["O", "1a", 0.0464, 0.641, 0.931], ["O", "1a", 0.0474, 0.6461, 0.603], ["O", "1a", 0.0544, 0.6497, 0.2641], ["O", "1a", 0.3218, 0.3952, 0.5963], ["O", "1a", 0.3264, 0.395, 0.9247], ["O", "1a", 0.3398, 0.4068, 0.2626], ["O", "1a", 0.3632, 0.0905, 0.1489], ["O", "1a", 0.3655, 0.0658, 0.8159], ["O", "1a", 0.3735, 0.0702, 0.4731], ["O", "1a", 0.3507, 0.7287, 0.0121], ["O", "1a", 0.3564, 0.7392, 0.3896], ["O", "1a", 0.3777, 0.7274, 0.6969], ["O", "1a", 0.6486, 0.2859, 0.7236], ["O", "1a", 0.6595, 0.2865, 0.4011], ["O", "1a", 0.6694, 0.2695, 0.0569], ["O", "1a", 0.6514, 0.9482, 0.6178], ["O", "1a", 0.6678, 0.9567, 0.9271], ["O", "1a", 0.6882, 0.9641, 0.2993], ["O", "1a", 0.7062, 0.6075, 0.8319], ["O", "1a", 0.7131, 0.618, 0.4952], ["O", "1a", 0.7141, 0.6061, 0.1613], ["O", "1a", 0.9808, 0.3551, 0.8253], ["O", "1a", 0.9846, 0.3567, 0.1634], ["O", "1a", 0.9841, 0.3625, 0.4936]], "relaxed_in": "r²SCAN", "starting_structure": "a calculated one from the Materials Project", "slab": {"atoms": 111, "thickness_A": 20.9, "surface_cell": {"a": 7.42, "b": 8.9, "gamma": 77.9}}}, "ground_state": {"method": "r²SCAN", "program": "dft", "energy_above_hull_meV_per_atom": 29, "magnetic_order": "none"}, "notes_on_the_results": {"notes": ["As cut, the slab has an electric field inside, from a polar cut or from charge that passes between its sides, and it wasn't relaxed. Another termination of this face needn't have one. Such a field tilts a slab's levels, and makes its energy depend on its thickness. So its figures are unreliable, and none is given as a value."], "on_the_method": {"known_error": "None applies, since it gives no value."}}, "run_times": {"this_property": ["The learned potential PET-OMat, first guess at the structure, which DFT may not use (37 atoms): 13 s on 4 vCPUs (AMD EPYC).", "The learned potential PET-OMat, screening and relaxations of candidate slabs, 8 runs: from 12 s (at most 128 atoms) to 9.4 min (at most 128 atoms, 12 faces) on 16 vCPUs (AMD EPYC), summing to 33 min.", "r²SCAN single point, 19 runs: from 17 s (37 atoms, 30 k-points) to 7.8 min (111 atoms, 56 k-points, cell with vacuum) on 16 vCPUs (AMD EPYC), summing to 54 min.", "r²SCAN single point, 2 runs (222 atoms, 28 k-points, cell with vacuum): 11 to 13 min each on 32 vCPUs (AMD EPYC).", "r²SCAN single point with band energies (37 atoms, 18 k-points, bands at 1 k-point): 12 s on 16 vCPUs (AMD EPYC).", "HSE06 single point with band energies (37 atoms, 18 k-points, bands at 5 k-points): 79 s on 16 vCPUs (AMD EPYC).", "Together these used 37 vCPU-hours.", "These runs were for 8 cuts of its faces together."]}}